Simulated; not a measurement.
{"formula": "Zr3TiCo3", "space_group": "C2/m", "property": "magnetic ground state among collinear orders", "method": {"name": "r²SCAN", "program": "dft", "known_error": "On metals of V to Ni other than oxides and halides in our tests, it told rightly whether a magnet has a net moment or is an antiferromagnet in 82 of 96, made strong magnets' net moments 14% too large on average, and gave moments to 13 of 22 that have no magnetic order. Its competing phases and elements may have used any of our builds. Put on one zero, their energies agreed within 0.13 meV per atom in nine of ten, but about one magnetic run in fifty ended in another state."}, "notes": ["The moments are spins alone, and a site's is that within a sphere whose radius is about 0.4 of its atom's shortest bond.", "A label such as Zr1 counts that element's sites, in the structure's order.", "r²SCAN puts the magnetic metals Cr, Fe and Co too low in energy beside many of their compounds, so one that has been made can seem unstable, most of all where that element is among its competing phases.", "Plain r²SCAN's moments in the antiferromagnetic metals that we tested were about right where the measured ones are large, but 1 to 2 μB too high where those are about 2 μB or less. Plain r²SCAN also gives moments, small or large, to many metals that have no magnetic order."], "caution": "Some of these results are doubtful; see the notes after them.", "structure": {"cell": {"a": 9.814, "b": 4.117, "c": 12.05, "beta": 109.27}, "sites": [["Zr", "4i", 0.0016, 0, 0.1343], ["Zr", "4i", 0.1168, 0, 0.4249], ["Zr", "4i", 0.2248, 0, 0.7107], ["Ti", "4i", 0.2827, 0, 0.0933], ["Co", "4i", 0.3675, 0, 0.9365], ["Co", "4i", 0.3875, 0, 0.4286], ["Co", "4i", 0.4973, 0, 0.2768]], "relaxed_in": "r²SCAN", "starting_structure": "a calculated one from the Alexandria database"}, "values": {"magnetic_order": "antiferromagnetic", "kind_of_order_is_decided_in_this_method": true, "net_moment_μB_per_formula_unit": 0.0, "site_moments_μB": {"Zr1": [0.03, -0.03], "Zr3": [0.06, -0.06], "Co1": [0.15, -0.15], "Co2": [0.94, -0.94], "Co3": [0.27, -0.27]}, "list_of_orders": [{"order": "the ground state's order (spins opposed in none of the Co2–Co2 pairs at 4.10 Å, all at 4.18 Å and all of the Co3–Co3 pairs at 6.69 Å)", "energy_meV_per_magnetic_atom": -10.4}, {"order": "spins opposed in none of the Co2–Co2 pairs at 4.10 Å, all at 4.18 Å and none of the Co3–Co3 pairs at 6.69 Å", "energy_meV_per_magnetic_atom": -9.7}, {"order": "another order (0.6 μB on only half of the Co)", "energy_meV_per_magnetic_atom": -1.1}, {"order": "parallel spins (0.6 μB on only half of the Co)", "energy_meV_per_magnetic_atom": 0}]}, "ground_state": {"method": "r²SCAN", "program": "dft", "energy_above_hull_meV_per_atom": 119}, "notes_on_the_results": {"notes": ["By their coarse meshes of k-points, the list's energies can be several meV off.", "Spins are parallel out to 4.12 Å, and opposed in all of the Co2–Co2 pairs at 4.19 Å and in none at 4.72 Å. That leaves out the Co atoms with smaller moments.", "This is the lowest state found from 11 collinear starts. The list's distances and energies, per magnetic atom, are from rougher runs with fewer k-points, on the structure relaxed from parallel spins. With the two compared states relaxed and with the full k-points, this state lies 12.2 meV per magnetic atom below parallel spins. The list leaves out further states, from +1.1 up. The atoms that count as magnetic here are 1/3 of the Co."]}}